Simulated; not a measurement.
{"formula": "Ca2FeRh2", "space_group": "Immm", "property": "Bader charges", "method": {"name": "r²SCAN, with Bader's analysis of the density", "program": "our DFT code", "known_error": "In our tests on over 100 crystals, our DFT code's and VASP's mean charges of an element differed by 0.01 e in the median, and by about 0.3 e at most, in perchlorates, where our DFT code's match a calculation with all the electrons."}, "notes": ["A Bader charge is not an oxidation state: in a salt it's usually smaller, and in an alloy it also counts how the atoms share the space.", "Our own script averages the atoms' charges, and gives any maximum of the density on a bond between two like atoms of a non-metal or metalloid to those atoms.", "Electrons between the atoms, as in an electride, count as an atom's unless the density has a maximum there.", "The remaining notes are on the crystal's structure and ground state.", "r²SCAN puts the magnetic metals Cr, Fe and Co too low in energy beside many of their compounds, so one that has been made can seem unstable, most of all where that element is among its competing phases.", "A non-collinear magnetic order, of which none was calculated, may be lower.", "r²SCAN can give a metal moments that are too large, or that the real one lacks, and can choose the wrong order."], "values": {"mean_charges_e": {"Ca": 1.32, "Fe": 0.05, "Rh": -1.34}, "mean_basin_volumes_Å3": {"Ca": 13.9, "Fe": 18.5, "Rh": 26.7}}, "structure": {"cell": {"a": 3.983, "b": 5.611, "c": 8.927}, "sites": [["Ca", "4i", 0, 0, 0.2932], ["Fe", "2b", 0, 0.5, 0.5], ["Rh", "4g", 0, 0.2633, 0]], "relaxed_in": "r²SCAN", "starting_structure": "a calculated one from the Alexandria database"}, "ground_state": {"method": "r²SCAN", "program": "our DFT code", "energy_above_hull_meV_per_atom": 19, "magnetic_order": "antiferromagnetic"}, "run_times": {"this_property": ["Our DFT code, r²SCAN single point with Bader charges (10 atoms, 480 k-points, spin-polarised): 66 s on 16 vCPUs (AMD EPYC)."]}}